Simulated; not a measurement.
{"formula": "Ni15AlSi4", "space_group": "P4/mmm", "property": "relaxed structure and formation energy", "method": {"name": "r²SCAN", "program": "dft", "known_error": "On magnetic metals in our tests, it missed measured formation enthalpies by 0.08 eV per atom and volumes by 2% on average. Its competing phases and elements may have used any of our builds. Put on one zero, their energies agreed within 0.13 meV per atom in nine of ten, but about one magnetic run in fifty ended in another state."}, "notes": ["A learned potential took the relaxation's first steps, and DFT finished it. No distortion of lower symmetry was looked for, except any that an order of spins or orbitals brings, so the crystal may be unstable against one.", "The hull is built from a list of measured and predicted phases of these elements, in the same method. Most of those were relaxed by a learned potential and then loosely by DFT, which in a few left the potential's cell as it was.", "In our tests the cohesive energies of 22 transition metals missed by 0.4 eV per atom on average, and a compound carries its elements' errors in proportion.", "The states at the Fermi level are averaged over about 0.1 eV.", "A label such as Ni1 counts that element's sites, in the structure's order.", "The formation energy is relative to ferromagnetic fcc Ni, fcc Al and diamond Si.", "Our list of phases has no other structure of this formula, so none was compared."], "caution": "Some of these results are doubtful; see the notes after them.", "values": {"formation_energy_eV_per_atom": -0.434, "energy_above_hull_meV_per_atom": 0, "cohesive_energy_eV_per_atom": 5.04, "band_gap_eV": 0.0, "states_at_fermi_level_per_eV_per_atom": 0.54, "unenhanced_sommerfeld_coefficient_mJ_per_K2_per_mol_of_atoms": 1.26, "density_g_per_cm3": 8.06, "volume_Å3_per_atom": 10.51, "magnetic_order": "ferromagnetic", "kind_of_order_is_decided_in_this_method": false, "net_moment_μB_per_formula_unit": 1.74, "dimensions_of_bonding": 3, "is_polar": false, "nearest_neighbours_Å": {"Ni–Si": 2.42, "Ni–Ni": 2.44, "Ni–Al": 2.46}, "neighbours": {"Ni1": "4 Al at 2.46 Å and 8 Ni at 2.50 Å [cuboctahedron]", "Ni2, Ni3, Ni4 and Ni6": "8 Ni at 2.44 to 2.46 Å and 4 Si at 2.45 to 2.47 Å [cuboctahedron]", "Ni5": "2 Si at 2.42 Å, 8 Ni (2 at 2.45, 4 at 2.46 and 2 at 2.50 Å) and 2 Al at 2.50 Å [cuboctahedron]", "Al": "12 Ni (4 at 2.46 and 8 at 2.50 Å) [cuboctahedron]", "Si1 and Si2": "12 Ni at 2.42 to 2.47 Å [cuboctahedron]"}, "shortest_distances_of_other_pairs_Å": {"Si–Si": 3.46, "Al–Al": 3.48, "Al–Si": 3.49}, "lowest_mixture_of_other_formulas": [{"formula": "Ni3Si", "space_group": "Pm-3m", "share_of_atoms": 0.6, "formation_energy_eV_per_atom": -0.437, "structure_is_from": "the Materials Project"}, {"formula": "Ni6AlSi", "space_group": "P4/mmm", "share_of_atoms": 0.4, "formation_energy_eV_per_atom": -0.431, "structure_is_from": "the Materials Project"}], "energy_above_that_mixture_meV_per_atom": 0}, "structure": {"cell": {"a": 3.477, "c": 17.385}, "sites": [["Ni", "1a", 0, 0, 0], ["Ni", "2e", 0, 0.5, 0.5], ["Ni", "2g", 0, 0, 0.2028], ["Ni", "2g", 0, 0, 0.4008], ["Ni", "4i", 0, 0.5, 0.1036], ["Ni", "4i", 0, 0.5, 0.3013], ["Al", "1c", 0.5, 0.5, 0], ["Si", "2h", 0.5, 0.5, 0.2006], ["Si", "2h", 0.5, 0.5, 0.4005]], "relaxed_in": "r²SCAN", "before_relaxation": {"source": "a guess, made by putting other elements into another crystal's structure, and relaxing or resizing it with learned potentials", "space_group": "P4/mmm", "cell": {"a": 3.475, "c": 17.38}, "sites": [["Ni", "1a", 0, 0, 0], ["Ni", "2e", 0, 0.5, 0.5], ["Ni", "2g", 0, 0, 0.2032], ["Ni", "2g", 0, 0, 0.4011], ["Ni", "4i", 0, 0.5, 0.104], ["Ni", "4i", 0, 0.5, 0.3019], ["Al", "1c", 0.5, 0.5, 0], ["Si", "2h", 0.5, 0.5, 0.2009], ["Si", "2h", 0.5, 0.5, 0.4006]]}}, "notes_on_the_results": {"notes": ["The relaxed crystal is itself among the listed phases, one built by analogy with a form of Ni₁₅AlGe₄.", "The magnetic order is undecided, since the lowest states are too close to rank with confidence. DFT often gives a metal weak moments that the real one lacks, so this one's may not be real."]}, "run_times": {"relaxation_and_ground_state": ["The learned potential PET-OMat, first guess at the structure, which DFT may not use (20 atoms): 10 s on 4 vCPUs (AMD EPYC).", "r²SCAN single point, 17 runs (20 atoms): from 14 s (144 k-points, light settings) to 1.8 min (144 k-points, spin-polarised, light settings) on 4 vCPUs, summing to 14 min.", "r²SCAN single point, 30 runs (spin-polarised): from 12 s (20 atoms, 196 k-points, light settings) to 1.9 min (40 atoms, 512 k-points) on 16 vCPUs, summing to 22 min.", "r²SCAN relaxation (20 atoms, 256 k-points, spin-polarised, 5 steps): 29 s on 16 vCPUs (AMD EPYC).", "r²SCAN single point with band energies (20 atoms, 1,024 k-points, bands at 130 k-points, spin-polarised): 1.8 min on 16 vCPUs (Intel Xeon).", "Together these used 7.3 vCPU-hours."]}}